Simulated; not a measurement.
{"formula": "Zn2TeSe", "space_group": "Cm", "property": "point defect", "of": {"defect": "N on Se's site", "site": ["Se", "2a", 0.1819, 0, 0.0543]}, "method": {"name": "r²SCAN+rVV10 supercell at one k-point, searched from several starting structures in PBEsol, corrected for its size, and set against HSE06's band edges", "program": "VASP 6.6.1, with our DFT code for the band edges and the permittivity, and pydefect 0.10.1 for the correction", "known_error": "Twenty-four acceptors' levels were 0.26 eV from measured ones on average, and mostly too deep; formation energies were 0.5 eV off for Schottky and Frenkel pairs, nearly all in halides, and a like calculation of neutral oxygen vacancies was 0.8 eV off."}, "notes": ["Charges from +1 to −1 were calculated, in a supercell of 48 atoms whose images lie 11.0 Å apart. There, at one mean-value k-point, away from Γ, VASP relaxed eleven defect structures with PBEsol, and then, with r²SCAN+rVV10, the best at each charge that the defect held. A relaxation stops, often at its first step in the second functional, once it is predicted to gain under 4 meV more in the first or 8 meV in the second, and that gain is counted. One that runs out of steps may have up to 50 meV left. The size correction (after Kumagai and Oba) uses a static permittivity of 9.9 to 10.1 by axis. Of two sites it is on the one that is lowest at a charge of −1, by 0.00 eV in PBEsol. Its other charges were started only there, and on another site its levels may differ.", "N₂ is taken as no richer than at 1000 K and 1 bar, and all else is at 0 K.", "Only the nearest neighbours are listed, so longer bonds may be left out.", "The remaining notes are on the crystal's structure and ground state.", "The gap in r²SCAN+rVV10 is typically 20 to 30% too narrow, by our tests.", "With spin–orbit coupling a gap in r²SCAN+rVV10 is usually too narrow, so it needn't be nearer the real one than the gap without."], "caution": "Some of these results are doubtful; see the notes after them.", "values": {"host_band_gap_eV": 2.1, "stable_charges": [0, -1], "transition_levels": [{"charges": "0/-1", "above_valence_band_eV": 0.05, "below_conduction_band_eV": 2.05, "kind": "shallow acceptor"}], "formation_energy_with_fermi_level_at_valence_band_top_eV": {"0": 2.33, "-1": 2.38}, "formation_energy_with_fermi_level_in_mid_gap_eV": 1.33, "growth_for_these_energies": {"favours_the_defect": "most", "chemical_potentials_from_elements_at_0_K_eV": {"N": -1.03, "Se": -1.66}, "in_equilibrium_with": ["the phases into which the crystal would decompose, in its place", "N₂ gas at 1000 K and 1 bar", "elemental Zn", "solid ZnSe from the Materials Project"]}}, "structure": {"cell": {"a": 13.736, "b": 4.154, "c": 7.17, "beta": 100.22}, "sites": [["Zn", "2a", 0, 0, 0], ["Zn", "2a", 0.2363, 0, 0.7482], ["Zn", "2a", 0.4827, 0, 0.4668], ["Zn", "2a", 0.7463, 0, 0.2215], ["Te", "2a", 0.4301, 0, 0.8009], ["Te", "2a", 0.6761, 0, 0.54], ["Se", "2a", 0.1819, 0, 0.0543], ["Se", "2a", 0.9276, 0, 0.2906]], "relaxed_in": "r²SCAN+rVV10", "starting_structure": "a calculated one from the Alexandria database"}, "ground_state": {"method": "r²SCAN+rVV10", "program": "our DFT code", "energy_above_hull_meV_per_atom": 18, "magnetic_order": "none"}, "notes_on_the_results": {"notes": ["Aligned by the mean electrostatic potential, HSE06's valence-band top lies 0.27 eV below r²SCAN+rVV10's, and its conduction-band bottom 0.24 eV above r²SCAN+rVV10's, whose gap is 1.59 eV with the supercell's settings. These values leave out spin–orbit coupling, which narrows the ground state's gap by 0.17 eV. Unless it is said below, a deep level stays put while those edges move, so its depth changes by that edge's shift.", "The level (0/−1) is shallow: no deeper state of its hole was found by a search that began in PBEsol, and a hydrogen-like model with a calculated band mass of 0.36 free-electron masses binds it by roughly 0.049 eV.", "At a charge of −1, it has 4 Zn at 1.97 Å, where Se had 4 Zn at 2.44 to 2.48 Å.", "These energies put the crystal 18 meV per atom above its competing phases of other formulas, which is within the functional's error, so it is taken as level with them, which narrows the chemical potentials' range or fixes them.", "With the Fermi level at the valence-band top, the formation energy is 3.91 eV at a charge of +1. By these runs that charge is never stable, and in a larger cell the defect may not keep it.", "Another form of this crystal is 4 meV per atom lower, so this one may be unstable to a distortion that this supercell can't hold."]}, "run_times": {"this_property": ["Our DFT code, r²SCAN single point, 2 runs (8 atoms): 9 s (60 k-points) and 20 s (192 k-points) on 4 vCPUs (AMD EPYC).", "Our DFT code, r²SCAN single point with band energies, 4 runs (8 atoms): from 11 s (60 k-points, bands at 15 k-points) to 27 s (60 k-points, bands at 108 k-points) on 4 vCPUs (AMD EPYC), summing to 63 s.", "Our DFT code, HSE06 single point with band energies (8 atoms, 64 k-points, bands at 1 k-point): 72 s on 16 vCPUs (AMD EPYC).", "Our DFT code, r²SCAN DFPT Γ-point phonons, permittivity and Born charges with their ground state (8 atoms, 80 k-points, 480-point k-mesh for the density and further k-points of its own for the field's response): 2.2 min on 16 vCPUs (AMD EPYC).", "pydefect, finite-size charge corrections, 10 runs: 2 to 3 s each on 4 vCPUs, summing to 21 s.", "Its runs, timed or not, include those on the perfect crystal, and any on an element, but not those behind its hull of competing phases."]}}